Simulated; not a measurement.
{"step": "Al(CH3)3* + WBr5* → Al(CH3)3Br* + WBr4*", "face": "W(110)", "about": "Part of a network of reactions for the thermal atomic layer deposition of W on itself. The slab was cut from the crystal at rev-vdW-DF2's lattice (a = 3.172 Å), and is 6.7 Å thick, with its lowest 50% of atoms held. In rev-vdW-DF2's tests of this slab with Cl, CO and an adatom, a finer k-mesh than the energies' moved an energy of adsorption by up to 0.04 eV (2.1%), a wider cell (where the site was the same) by 0.010 eV (0.5%), and more held layers by 0.02 eV (0.8%), where the percentages are of those energies' mean size.", "method": "Plane-wave PAW DFT in our DFT code. rev-vdW-DF2 made the structures and vibrations, from starts that learned potentials proposed, and r²SCAN+rVV10, optB88-vdW and RPBE are single points on those structures. optB88-vdW is close kin to rev-vdW-DF2, so their agreement shows little, and RPBE has no dispersion, so it binds large fragments too weakly. A star marks what is adsorbed. Each fragment is alone in its cell on a clean face, where a film that grows is crowded and rough. Energies are electronic, with no zero-point energy unless they say so. The slab is W100, with its lowest 50 atoms held, in a cell of 1.78 nm² by 25 Å, with a dipole correction. Its k-mesh is 2×2 shifted for structures and 3×3 shifted for energies, which are extrapolated from a Gaussian smearing of 0.2 eV. Each energy had a search for lower electronic states. rev-vdW-DF2's also tested for a magnet, and the other methods have spin only where it found one. Wavenumbers are with the slab held still, so by the reduced mass the stretch of a bond to one of its atoms is too low, by up to about half where that atom is much the lighter. Reactants and products are each at their lowest found, and apart, from runs that aren't among those timed here. For a metal complex that any cycle doses, a whole silane, H2, O2, O3 and N2O, that is only among the forms in which it lands from the gas. Atoms count as bonded within 1.22 times the sum of their covalent radii plus 0.1 Å, and hollows of different stacking aren't told apart.", "search": "The learned potential PET-MAD began 36 scans and 80 guesses with the bonds half made, and refined the lowest, which it also tried at 24 other places. Another learned potential climbed from 32 copies of the lowest tops. DFT tried 1 of the lowest paths, and a lower one may exist. Moves between sites and conformers are taken to be faster than the step. One calculator jumped between all these structures, which is the likely cause of any warning on its trajectory's energy.", "known_errors": ["Against 15 barriers of small molecules on Ru, Rh, Ir and NiAl, derived from measurements (three are those of functionals that match molecular beams, one of them RPBE), the mean absolute error was 0.41 eV (46% of the mean size) in rev-vdW-DF2, 0.50 (55%) in r²SCAN+rVV10, 0.35 (39%) in optB88-vdW and 0.16 (18%) in RPBE. On average rev-vdW-DF2 put the 7 from the gas 0.56 eV (77%) too low, the 5 splittings on the surface 0.29 eV (31%) too low and the 3 recombinations 0.28 eV (22%) too high. In rev-vdW-DF2, 29 differences between them of over 0.2 eV (0.87 on average) were 58% off, and 86% had the right sign. So rev-vdW-DF2 missed our pass mark (0.2 eV and 25%, with differences under 50% off and 85% right in sign). RPBE met it. Trends between faces are barely tested. No measured case had a halogen, a precursor or a large ligand, or was on Mo or a silicide.", "In all 26 whole reactions that were checked against tabulated enthalpies (of metal halides, carbonyls and RuO₄), all four methods put the way from the gaseous precursor to the film too far uphill, by a mean 1.6 to 1.9 eV a molecule (47% to 57% of the mean size). Their spread doesn't show this error, and how it's shared among the steps is unknown.", "A random 162 steps were searched again on PET-MAD alone, about three times as hard and from another seed. In rev-vdW-DF2 its top was over 0.1 eV lower (about 14% of a typical barrier) in 24, and that much higher in 11. Only 10 of the lower ones were converged saddles that lead to the products, and those were at most 0.5 eV lower.", "As a test of the program alone, VASP made r²SCAN+rVV10 single points on the same structures for 1099 steps of smaller fragments without spin. Its barriers differed from our DFT code's by a mean 0.004 eV (0.6% of their mean size), and by at most 0.03."], "outcome": "On the lowest proposed path DFT couldn't converge this step's saddle, so the barrier is only an estimate, which may be too high or too low. The top is no stationary point: DFT relaxed it with its reacting coordinates held where PET-MAD's path was highest, and with springs on any other bond within the adsorbate that was about to part. ", "reaction_energy_eV": {"rev-vdW-DF2": -1.19, "r²SCAN+rVV10": -1.23, "optB88-vdW": -1.16, "RPBE": -1.08, "range": "0.15 eV, 13% of their mean size (0.07 eV without RPBE)", "signs": "agree"}, "in_rev-vdW-DF2": {"apart": {"Al(CH3)3*": "Al to 3 W; C to 1 W (×3)", "WBr5*": "W to 4 W; Br to 3 W (×2); Br to 2 W; Br to 1 W", "Al(CH3)3Br*": "Al to 3 W; Br to 3 W; C to 1 W; C to 2 W; H to 1 W", "WBr4*": "W to 4 W; Br to 1 W (×2); Br to 3 W (×2)"}, "at_the_top": {"bonds_to_the_slab_Å": {"Al1–W(s)": [2.74, 2.74, 2.81], "C2–W(s)": [2.54], "C10–W(s)": [2.29, 2.53, 2.67], "H13–W(s)": [2.1], "W14–W(s)": [2.65, 2.67, 2.7, 3.37], "Br15–W(s)": [2.72, 2.79], "Br16–W(s)": [2.67], "Br17–W(s)": [2.69, 2.73, 2.82], "Br18–W(s)": [2.77, 2.89, 2.94]}, "own_bonds_Å": {"Al1–C2": 2.04, "Al1–C6": 1.97, "Al1–C10": 2.43, "C10–H12": 1.15, "C10–H13": 1.15, "W14–Br15": 2.79, "W14–Br16": 2.74, "W14–Br17": 3.02, "W14–Br18": 2.63, "W14–Br19": 2.55}, "bader_charge_e": -1.84, "bader_charges_e": {"Al1": 1.8, "C2": -0.76, "C6": -0.71, "C10": -0.6, "W14": 0.73, "Br15": -0.46, "Br16": -0.44, "Br17": -0.46, "Br18": -0.45, "Br19": -0.53}, "work_function_eV": {"clean": 5.04, "with_it": 4.86}, "d_band_centre_of_the_bonded_atoms_when_clean_eV": 0.01, "largest_move_of_a_slab_atom_Å": 0.15, "wavenumbers_cm-1": "36i 41 43 48 50 61 64 77 82 90 93 93 108 121 123 125 130 132 145 148 153 156 164 170 213 216 232 261 284 390 423 474 509 607 621 639 672 695 733 1155 1171 1195 1315 1372 1393 1398 1405 1454 2393 2411 2744 2763 2923 2929 2987 3003 3007", "structure_Å": "Al1 0.00 0.00 2.25; C2 1.80 0.89 2.65; H3 2.61 1.43 2.11; H4 2.33 0.10 3.21; H5 1.42 1.65 3.36; C6 -0.97 -0.16 3.96; H7 -0.30 -0.28 4.82; H8 -1.67 -1.01 3.94; H9 -1.58 0.74 4.13; C10 0.85 -2.24 1.88; H11 0.50 -1.96 2.91; H12 0.77 -3.38 2.05; H13 1.98 -2.07 2.02; W14 -5.46 2.04 2.07; Br15 -8.02 1.00 2.42; Br16 -2.89 2.88 2.51; Br17 -4.40 -0.79 2.18; Br18 -6.33 4.50 2.34; Br19 -5.33 1.69 4.59; W(s) 1.53 1.06 0.14; W(s) -0.33 -1.57 0.04; W(s) -1.21 0.99 0.00; W(s) 2.44 -1.62 0.01; W(s) 0.63 -4.15 0.02; W(s) -6.75 0.96 0.01; W(s) -7.61 3.64 0.03; W(s) -4.00 1.01 0.05; W(s) -4.85 3.63 0.02; W(s) -9.46 1.05 0.03; W(s) -2.12 3.59 0.05; W(s) -5.83 -1.62 0.02; W(s) -3.01 -1.61 0.02; W(s) -5.80 6.22 0.01"}}, "notes": ["Whatever has over nine atoms other than H is in a wider cell than the rest. Each energy is taken against its own cell's clean slab.", "In rev-vdW-DF2, r²SCAN+rVV10, optB88-vdW, RPBE the top lies below the reactants or the products, so the barrier is only the rise to the higher of those."], "doubts": ["Some of these results are doubtful; see the notes after them."], "notes_on_the_results": {"doubts": ["Al(CH3)3Br* is 1.38 eV higher in rev-vdW-DF2 in the lowest pose found with no bond past the usual limit."]}, "run_times": ["a search for a fragment's poses with the learned potential PET-MAD (113 atoms): 1,304 s on 16 vCPUs (Intel Xeon).", "a search for a step's saddles with the learned potential PET-MAD (119 atoms): 4,300 s on 16 vCPUs (AMD EPYC).", "rev-vdW-DF2 search for a saddle and its ends in our DFT code, with the learned potential PET-MAD choosing the steps (119 atoms): 8,227 s on 16 vCPUs (Intel Xeon).", "rev-vdW-DF2 relaxation of a slab in our DFT code (100 atoms): 89 s on 16 vCPUs (AMD EPYC).", "rev-vdW-DF2 single point on a slab in our DFT code, with a search for lower electronic states, 3 runs (100 to 119 atoms): 66 to 1,211 s each on 16 vCPUs (AMD EPYC, Intel Xeon).", "r²SCAN+rVV10 single point on a slab in our DFT code, with a search for lower electronic states, 2 runs (100 to 119 atoms): 385 to 566 s each on 16 vCPUs (AMD EPYC, Intel Xeon).", "optB88-vdW single point on a slab in our DFT code, with a search for lower electronic states, 2 runs (100 to 119 atoms): 130 to 194 s each on 16 vCPUs (AMD EPYC).", "RPBE single point on a slab in our DFT code, with a search for lower electronic states, 2 runs (100 to 119 atoms): 159 to 271 s each on 16 vCPUs (Intel Xeon).", "searches for saddles and their ends with a learned potential, and not DFT (119 atoms): 31 s on one shared H100.", "rev-vdW-DF2 force constants of an adsorbate by finite differences in our DFT code, 4 runs (119 atoms): 1,157 to 1,495 s each on 16 vCPUs (AMD EPYC, Intel Xeon)."]}